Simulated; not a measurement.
{"series": "Capture at the levels of Ca_Hf–H_i in monoclinic HfO₂", "what_changes": "the charge", "about": "These values are gathered from the members' own records, and the series may have further members that aren't given here. A pair of members is compared in the methods that have both. The methods disagree on it if two put it in opposite orders, each by more than any stated margin, and it's otherwise too close to tell if one is within that margin. Signs are counted likewise. A percentage is null where the mean size is within the margin. Agreement between methods doesn't show that they're right.", "quantities": [{"quantity": "the level above the valence band, in eV", "methods_and_checks": ["DFT, in supercells of 120 to 224 sites, with the screened hybrid HSE06, r²SCAN with 1/ε∞ of exact exchange (DD-r²SCAN), the middle-range hybrid HISS and plain r²SCAN. Each has its own band edges and its own curves, along the line between the two charges' minima. A small v is a vacancy. HSE06's levels passed their lab check, missing 55 measured ones, mostly in Si, Ge and GaN, by 0.13 eV on average (10% of the gap), while HISS's and r²SCAN's failed it. HSE06's differences within a host missed by 0.14 eV, nearly their own mean size, its only three in oxides were about 0.4 eV too shallow, and no gate oxide or silicon nitride was checked."], "members": [{"member": "(+2/+1)", "note": "Its own record has further notes. It's outside the gap in r²SCAN.", "HSE06": 0.26, "DD-r²SCAN": 0.74, "HISS": 0.77, "r²SCAN": -0.12}, {"member": "(+1/0)", "note": "0 is never the stable charge. Its own record has further notes.", "HSE06": 1.19, "DD-r²SCAN": 1.41, "HISS": 1.69}, {"member": "(0/-1)", "note": "0 is never the stable charge.", "HSE06": 0.69, "DD-r²SCAN": 1.14, "HISS": 1.18, "r²SCAN": 0.06}], "agreement": {"margin": 0.03, "all methods": {"on_each_pair's_order": {"agree": 3, "disagree": 0}}, "DD-r²SCAN against HSE06": {"on_each_member's_sign": {"agree": 3, "disagree": 0}, "on_each_pair's_order": {"agree": 3, "disagree": 0}, "mean_difference": 0.383, "mean_absolute_difference_as_percent_of_the_mean_size": 53.7, "mean_absolute_difference_in_changes_between_members_as_percent_of_their_mean_size": 28.0}, "HISS against HSE06": {"on_each_member's_sign": {"agree": 3, "disagree": 0}, "on_each_pair's_order": {"agree": 3, "disagree": 0}, "mean_difference": 0.5, "mean_absolute_difference_as_percent_of_the_mean_size": 70.1}, "r²SCAN against HSE06": {"on_each_pair's_order": {"disagree": 0}, "mean_difference": -0.505, "mean_absolute_difference_as_percent_of_the_mean_size": 106.3, "mean_absolute_difference_in_changes_between_members_as_percent_of_their_mean_size": 58.1}}}, {"quantity": "the mean of the two charges' relaxation energies, in eV", "methods_and_checks": ["DFT, in supercells of 120 to 224 sites, with the screened hybrid HSE06, r²SCAN with 1/ε∞ of exact exchange (DD-r²SCAN), the middle-range hybrid HISS and plain r²SCAN. Each has its own band edges and its own curves, along the line between the two charges' minima. A small v is a vacancy. These missed their lab check: 20 in HSE06, mostly in GaN, were too large by 0.17 eV on average (53% of their mean), as an offset and not a factor, though changes within a host were good to 28%."], "members": [{"member": "(+2/+1)", "note": "Its own record has further notes. HSE06's, DD-r²SCAN's, HISS's and r²SCAN's rest on an extended curve.", "HSE06": 1.15, "DD-r²SCAN": 1.31, "HISS": 1.41}, {"member": "(+1/0)", "note": "0 is never the stable charge. Its own record has further notes. In HSE06, DD-r²SCAN and HISS the relaxation energy of Ca_Hf–H_i(+1) is from a calculated point that the curves leave out, where the carrier has partly spread.", "HSE06": 3.26, "DD-r²SCAN": 3.49, "HISS": 3.99}, {"member": "(0/-1)", "note": "0 is never the stable charge. HSE06's, DD-r²SCAN's, HISS's and r²SCAN's rest on an extended curve.", "HSE06": 1.4, "DD-r²SCAN": 1.39, "HISS": 1.52}]}, {"quantity": "the classical barrier to capturing an electron, in eV, where the level is in the gap and the curves give one under 2.5", "methods_and_checks": ["DFT, in supercells of 120 to 224 sites, with the screened hybrid HSE06, r²SCAN with 1/ε∞ of exact exchange (DD-r²SCAN), the middle-range hybrid HISS and plain r²SCAN. Each has its own band edges and its own curves, along the line between the two charges' minima. A small v is a vacancy. These missed their lab check: half of 16 in HSE06 were 0.12 to 2.3 eV where the measured activation energy is under 0.09, so a high one doesn't show that the real capture is slow."], "members": [{"member": "(+2/+1)", "note": "Its own record has further notes. HSE06's is over 2.5."}, {"member": "(+1/0)", "note": "0 is never the stable charge. Its own record has further notes. HSE06's and HISS's rest on an extended curve.", "HSE06": 0.0, "HISS": 0.0}, {"member": "(0/-1)", "note": "0 is never the stable charge."}]}, {"quantity": "the classical barrier to capturing a hole, in eV, where the level is in the gap and the curves give one under 2.5", "methods_and_checks": ["DFT, in supercells of 120 to 224 sites, with the screened hybrid HSE06, r²SCAN with 1/ε∞ of exact exchange (DD-r²SCAN), the middle-range hybrid HISS and plain r²SCAN. Each has its own band edges and its own curves, along the line between the two charges' minima. A small v is a vacancy. These missed their lab check: half of 16 in HSE06 were 0.12 to 2.3 eV where the measured activation energy is under 0.09, so a high one doesn't show that the real capture is slow."], "members": [{"member": "(+2/+1)", "note": "Its own record has further notes. HSE06's, DD-r²SCAN's and HISS's rest on an extended curve.", "DD-r²SCAN": 0.05, "HISS": 0.07}, {"member": "(+1/0)", "note": "0 is never the stable charge. Its own record has further notes."}, {"member": "(0/-1)", "note": "0 is never the stable charge. HSE06's, DD-r²SCAN's, HISS's and r²SCAN's rest on an extended curve.", "HSE06": 0.07, "DD-r²SCAN": 0.0, "HISS": 0.01}]}]}